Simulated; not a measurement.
{"formula": "NaAcO2", "space_group": "I4_1/amd", "property": "band gap", "method": {"name": "HSE06, without phonons or spin–orbit coupling, but for the values that name the coupling", "program": "dft", "known_error": "In our tests on 150 semiconductors to which it gave 1 to 4 eV, HSE06 missed the measured gap by 0.3 eV on average, and was up to about 1 eV too narrow in ionic ones."}, "notes": ["The change that spin–orbit coupling makes to the gap is from HSE06 made self-consistent with it.", "In our tests on 16 gaps under 4 eV, HSE06 with the coupling was 0.2 eV narrower than measured on average, and it can be 1 eV narrower in an ionic crystal."], "caution": "The crystal's structure or ground state is in some doubt; see the notes after the results.", "structure": {"origin_choice": 2, "cell": {"a": 4.925, "c": 12.052}, "sites": [["Na", "4a", 0, 0.75, 0.125], ["Ac", "4b", 0, 0.25, 0.375], ["O", "8e", 0, 0.25, 0.1614]], "relaxed_in": "r²SCAN", "starting_structure": "a calculated one from the Alexandria database"}, "values": {"band_gap_eV": 3.57, "gap_type": "direct", "valence_top_at": "Γ", "conduction_bottom_at": "Γ", "least_direct_gap_eV": 3.57, "band_gap_with_spin_orbit_eV": 3.23, "least_direct_gap_with_spin_orbit_eV": 3.23}, "ground_state": {"method": "r²SCAN", "program": "dft", "energy_above_hull_meV_per_atom": 0, "band_gap_eV": 2.71, "band_gap_with_spin_orbit_eV": 2.41, "magnetic_order": "none"}, "notes_on_the_results": {"notes": ["The remaining notes are on the crystal's structure and ground state.", "Learned potentials relaxed some other structures of this formula and put them higher, and DFT didn't calculate them, so one may still be lower."]}, "run_times": {"this_property": ["HSE06 single point with band energies (8 atoms, 75 k-points, bands at 2 k-points): 14 s on 16 vCPUs (AMD EPYC).", "HSE06 single point (8 atoms, 32 k-points): 8 s on 16 vCPUs (Intel Xeon).", "HSE06+SOC single point (8 atoms, 32 k-points): 2.2 min on 16 vCPUs (AMD EPYC).", "Together these used 41 vCPU-minutes."]}}